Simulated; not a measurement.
{"defect": "a vacancy of O", "place": "5.9 Å into the orthorhombic Hf₀.₅Zr₀.₅O₂ from interface 1, orthorhombic Hf₀.₅Zr₀.₅O₂(100) under amorphous Al₂O₃", "stack": "orthorhombic Hf₀.₅Zr₀.₅O₂(100) on amorphous Al₂O₃", "series": ["the vacancy at site 60 in a stack of orthorhombic Hf₀.₅Zr₀.₅O₂(100) on amorphous Al₂O₃, and in stacks of the same bonding, by the share of Zr among Hf and Zr", "the O vacancy in a stack of orthorhombic Hf₀.₅Zr₀.₅O₂(100) on amorphous Al₂O₃, by its depth at interface 1, orthorhombic Hf₀.₅Zr₀.₅O₂(100) under amorphous Al₂O₃"], "model": "The clean cell has 285 atoms and is 11.3 × 11.3 Å in the plane. It repeats 13 Å of orthorhombic Hf₀.₅Zr₀.₅O₂ and 11 Å of amorphous Al₂O₃, with no vacuum. The periodic stack has 13 Å of orthorhombic Hf₀.₅Zr₀.₅O₂(100), at its own lattice, and 11 Å of amorphous Al₂O₃, with two abrupt interfaces and no hydrogen. The crystal's longest axis is normal to the interfaces, so it is polarised along them, and not across them. The glass was melted and quenched between the crystal's faces, with springs to keep the crystal whole, on the learned potential NEP89, and then annealed on the learned potential PET-MAD, while a restraint kept the layers from polarising along the normal. This one was chosen from 8 that r²SCAN relaxed, by their energies, gaps, built-in fields and odd coordinations. It was made with Hf, of which Zr then replaced half, in an ordered pattern. r²SCAN aged it by keeping whichever of 322 local disturbances lowered it, and relaxed its atoms and its period. The disorder of so small a cell leaves a built-in field of about 0.3 V/nm in the orthorhombic Hf₀.₅Zr₀.₅O₂, in r²SCAN. It is one model of many possible local structures.", "method": "Plane-wave PAW DFT in our DFT code, with waves that fade out about a cutoff of 510 eV and end at 561, the one k-point (¼, ¼, ¼) and 0.01 eV of Gaussian smearing. The meta-GGA r²SCAN and the screened hybrid HSE06 each relaxed all the atoms, at a fixed lattice. The learned potential PET-MAD, which knows no charge, relaxed 34 starts near this site and proposed 3 forms. Rough neutral single points, and then the relaxed states' orbitals, suggested which charges could be stable with the Fermi level between about 0.0 and 5.8 eV on HSE06's scale below. No charge past ±4 was tried, nor past ±2 in a cell that differs from the clean one only by an O atom or an added H. r²SCAN relaxed the likeliest forms, and some that were built by rule, with the charge +2, +1, 0, −1 or −2. In each charge that it held, it also relaxed any new form among the lowest two that another learned potential found from those forms and 32 or more distortions. That search had two rounds, whose starts and forms are counted together, repeats included. The second had more and other distortions, and handed up to twice as many forms to r²SCAN. HSE06 relaxed the lowest of them and further starts, with the charge +2, +1, 0, −1 or −2. Each charge's lowest state was then solved again, in every functional, with a free spin and a search for lower electronic states. A charge counts only if it stays at the defect. Its periodic images are removed by this study's own solution of Komsa and Pasquarello's model, with a Gaussian charge and a fitted dipole between layers of calculated permittivity, lined up at the far atoms. As a check, HSE06 relaxed each state again in a cell of twice the area, without that search. A layer's band edges are calculated apart, in the same functional on a k-mesh, and lined up by the potential at its inner atoms. They are the bulk material's, and lack a thin layer's confinement, though a monolayer's are those of the lone sheet. A crystal's have r²SCAN's shift from spin–orbit coupling, which nothing else has, and a glass's lie in the tails of its bands. No energy has vibrations or temperature.", "known_errors": "Against 10 measured levels of dangling bonds at Si and SiC under SiO₂, HSE06 was 0.58 eV off on average (28% of the gap). That failed our check, as it did no better between like cases than predicting no change. On Si its +1/0 levels were on average 0.31 eV too low (28%), and its 0/−1 levels 0.13 eV too high (12%). On SiC those of a C adatom over a second-layer C, which may not be the measured centre, were 2.01 eV too high (62%). Against 46 measured levels of main-group defects in bulk crystals, placed in the middle of such stacks' channels, HSE06 gave a value for 43, and was 0.13 eV off on average (7% of the gap). That missed our marks, but beat predicting no change between like cases. Against 24 measured levels of transition metals placed likewise, HSE06 was 0.18 eV off on average (13% of the gap). That passed our check. Against 9 measured levels in insulators, which are less surely assigned, HSE06 gave a value for 7, and was 0.54 eV off on average (8% of the insulator's calculated gap), mostly too low. That missed our marks, but beat predicting no change between like cases. Against 36 measured valence offsets at insulators, HSE06 was 0.73 eV off on average (36% of their size), mostly too low. That missed our marks, but beat predicting no change between like cases. HSE06's isotropic hyperfine couplings were a median of 22% from 9 measured ones. That missed our marks, but beat predicting no change between like cases. A 4×4 k-mesh moved r²SCAN's formation energies of seven defects by up to 0.03 eV (about 1%) in a stack on Si that is 12 Å wide, and a Si vacancy's by 0.18 eV (about 5%) in one of 11 Å. The search for forms had one round unless the method says two, and it can miss a lower one, above all in a glass. After one round, a harder search put some charge over 0.1 eV lower in r²SCAN in 18 of 70 random defects, by 0.55 eV on average (19% of those formation energies) and up to 1.3. After two, a third round did so in 8 of 50 others, by 0.47 eV on average (23% of those formation energies) and up to 1.0. A state with fewer than two unpaired electrons had our DFT code's light search for lower electronic states, and its standard one lowered none of 180 such states. In 139 defects, VASP's r²SCAN levels on the same structures differed by 0.02 eV on average (0.8% of the first layer's HSE06 gap).", "notes": ["In HSE06's charge +2 every held start rebonded, so that the defect left the site at which it was made, or spread into the glass. A level to a charge that stayed includes that rearrangement, which needn't be undone when the carrier returns.", "In HSE06 the valence band of amorphous Al₂O₃ reaches into the gap of orthorhombic Hf₀.₅Zr₀.₅O₂, to 0.21 eV, so a level or a Fermi level under that lies in that band."], "conventions": "Edges, levels and orbitals count from each functional's own valence edge of orthorhombic Hf₀.₅Zr₀.₅O₂, where that layer comes nearest to the defect. A formation energy has the Fermi level there, and exchanges atoms with O₂ molecules. Atoms keep their numbers in the clean stack. The near atoms' places count from the defect's centre, with z across the layers. Each is at its periodic image nearest that, so a bond may cross the cell's edge. An IAO charge is an atom's charge in our DFT code's intrinsic atomic orbitals. A distortion includes any shift of whole layers against each other, which so small a cell can exaggerate.", "the_site_in_the_clean_stack_in_HSE06": {"atoms": [{"atom": "O60", "bonds_angstrom": ["Zr 2.038", "Hf 2.113", "Zr 2.149"], "bond_angles_degrees": [106.7, 126.3, 126.7], "iao_charge": -0.79}], "distances_between_its_neighbours_angstrom": [3.42, 3.7, 3.74]}, "band_edges_eV": {"HSE06": {"orthorhombic Hf₀.₅Zr₀.₅O₂": {"valence": 0.0, "conduction": 5.57}, "amorphous Al₂O₃": {"valence": 0.21, "conduction": 5.65}}, "HISS": {"orthorhombic Hf₀.₅Zr₀.₅O₂": {"valence": 0.0, "conduction": 6.44}, "amorphous Al₂O₃": {"valence": 0.2, "conduction": 6.71}}, "TASK": {"orthorhombic Hf₀.₅Zr₀.₅O₂": {"valence": 0.0, "conduction": 5.2}, "amorphous Al₂O₃": {"valence": 0.31, "conduction": 6.43}}, "r²SCAN": {"orthorhombic Hf₀.₅Zr₀.₅O₂": {"valence": 0.0, "conduction": 4.45}, "amorphous Al₂O₃": {"valence": 0.29, "conduction": 4.66}}, "G₀W₀ from HSE06, in the bulk crystal, on HSE06's scale, with no like correction to the defect's levels": {"known_error": "G₀W₀'s edges aren't shown to be better than the hybrids'. It has no vertex terms or vibrations, its gap of Si is 1.41 eV, or 26% over the 1.12 measured at room temperature, and a start from r²SCAN made seven crystals' gaps 6 to 15% narrower.", "orthorhombic Hf₀.₅Zr₀.₅O₂": {"valence": -0.77, "conduction": 5.62}}}, "lowest held charges as the Fermi level rises through the gap of orthorhombic Hf₀.₅Zr₀.₅O₂": {"HSE06": ["+2", "0", "−2"], "HISS": ["+2", "0", "−2"], "TASK": ["+2", "0", "−2"], "r²SCAN": ["+2", "0", "−2"]}, "charge_transition_levels": [{"charges": "+2/+1", "eV": {"HSE06": 4.85, "HISS": 5.49, "TASK": 4.67, "r²SCAN": 4.04}, "against orthorhombic Hf₀.₅Zr₀.₅O₂": {"in the gap": ["HSE06", "HISS", "TASK", "r²SCAN"]}, "in_HSE06": {"both_charges_can_be_the_lowest": false, "mass_weighted_distortion_angstrom_root_u": 13.5, "note": "The two charges differ in their bonds, so the distortion and any relaxation energy include that rebonding, which may have a barrier.", "from the edges of orthorhombic Hf₀.₅Zr₀.₅O₂, eV": {"over_valence": 4.85, "under_conduction": 0.71}, "from the edges of amorphous Al₂O₃, eV": {"over_valence": 4.64, "under_conduction": 0.8}, "at the fixed atoms of charge +1": {"vertical_level_eV": 2.55}, "eV in a cell of twice the area": 4.76}}, {"charges": "+2/0", "eV": {"HSE06": 4.49, "HISS": 5.14, "TASK": 4.2, "r²SCAN": 3.71}, "against orthorhombic Hf₀.₅Zr₀.₅O₂": {"in the gap": ["HSE06", "HISS", "TASK", "r²SCAN"]}, "in_HSE06": {"both_charges_can_be_the_lowest": true, "mass_weighted_distortion_angstrom_root_u": 13.8, "note": "The two charges differ in their bonds, so the distortion and any relaxation energy include that rebonding, which may have a barrier.", "from the edges of orthorhombic Hf₀.₅Zr₀.₅O₂, eV": {"over_valence": 4.49, "under_conduction": 1.07}, "from the edges of amorphous Al₂O₃, eV": {"over_valence": 4.28, "under_conduction": 1.16}, "eV in a cell of twice the area": 4.45}}, {"charges": "+1/0", "eV": {"HSE06": 4.13, "HISS": 4.79, "TASK": 3.73, "r²SCAN": 3.37}, "against orthorhombic Hf₀.₅Zr₀.₅O₂": {"in the gap": ["HSE06", "HISS", "TASK", "r²SCAN"]}, "in_HSE06": {"both_charges_can_be_the_lowest": false, "mass_weighted_distortion_angstrom_root_u": 3.0, "from the edges of orthorhombic Hf₀.₅Zr₀.₅O₂, eV": {"over_valence": 4.13, "under_conduction": 1.43}, "from the edges of amorphous Al₂O₃, eV": {"over_valence": 3.92, "under_conduction": 1.52}, "at the fixed atoms of charge +1": {"vertical_level_eV": 5.06, "relaxation_energy_eV": 0.93}, "at the fixed atoms of charge 0": {"vertical_level_eV": 3.13, "relaxation_energy_eV": 1.0}, "eV in a cell of twice the area": 4.13}}, {"charges": "0/−1", "eV": {"HSE06": 5.09, "HISS": 5.84, "TASK": 4.65, "r²SCAN": 4.24}, "against orthorhombic Hf₀.₅Zr₀.₅O₂": {"in the gap": ["HSE06", "HISS", "TASK", "r²SCAN"]}, "in_HSE06": {"both_charges_can_be_the_lowest": false, "mass_weighted_distortion_angstrom_root_u": 3.0, "from the edges of orthorhombic Hf₀.₅Zr₀.₅O₂, eV": {"over_valence": 5.09, "under_conduction": 0.48}, "from the edges of amorphous Al₂O₃, eV": {"over_valence": 4.88, "under_conduction": 0.56}, "at the fixed atoms of charge 0": {"vertical_level_eV": 5.86, "relaxation_energy_eV": 0.77}, "at the fixed atoms of charge −1": {"vertical_level_eV": 4.18, "relaxation_energy_eV": 0.91}, "eV in a cell of twice the area": 5.09}}, {"charges": "0/−2", "eV": {"HSE06": 5.03, "HISS": 5.81, "TASK": 4.62, "r²SCAN": 4.22}, "against orthorhombic Hf₀.₅Zr₀.₅O₂": {"in the gap": ["HSE06", "HISS", "TASK", "r²SCAN"]}, "in_HSE06": {"both_charges_can_be_the_lowest": true, "mass_weighted_distortion_angstrom_root_u": 8.4, "note": "The two charges differ in their bonds, so the distortion and any relaxation energy include that rebonding, which may have a barrier.", "from the edges of orthorhombic Hf₀.₅Zr₀.₅O₂, eV": {"over_valence": 5.03, "under_conduction": 0.53}, "from the edges of amorphous Al₂O₃, eV": {"over_valence": 4.82, "under_conduction": 0.62}, "eV in a cell of twice the area": 5.03}}, {"charges": "−1/−2", "eV": {"HSE06": 4.97, "HISS": 5.78, "TASK": 4.58, "r²SCAN": 4.2}, "against orthorhombic Hf₀.₅Zr₀.₅O₂": {"in the gap": ["HSE06", "HISS", "TASK", "r²SCAN"]}, "in_HSE06": {"both_charges_can_be_the_lowest": false, "mass_weighted_distortion_angstrom_root_u": 6.1, "note": "The two charges differ in their bonds, so the distortion and any relaxation energy include that rebonding, which may have a barrier.", "from the edges of orthorhombic Hf₀.₅Zr₀.₅O₂, eV": {"over_valence": 4.97, "under_conduction": 0.59}, "from the edges of amorphous Al₂O₃, eV": {"over_valence": 4.76, "under_conduction": 0.68}, "at the fixed atoms of charge −1": {"vertical_level_eV": 5.84, "relaxation_energy_eV": 0.87}, "at the fixed atoms of charge −2": {"vertical_level_eV": 4.17, "relaxation_energy_eV": 0.81}, "eV in a cell of twice the area": 4.97}}], "U = E(q+1) + E(q−1) − 2E(q), in eV, by q": {"0": {"HSE06": 0.96, "HISS": 1.05, "TASK": 0.92, "r²SCAN": 0.87}, "−1": {"HSE06": -0.12, "HISS": -0.06, "TASK": -0.07, "r²SCAN": -0.04}}, "charge_states": [{"charge": "+2", "formation_energy_eV": {"HSE06": -2.61, "HISS": -3.47, "r²SCAN": -0.79}, "in_HSE06": {"net_spin_moment_mu_B": 0, "atoms": [{"atom": "Zr23", "bonds_angstrom": {"O63": 1.988, "O84": 2.008, "O67": 2.07, "O56": 2.101, "O80": 2.228, "O73": 2.265}, "iao_charge": 1.59, "iao_charge_in_the_clean_stack": 1.61}, {"atom": "Hf27", "bonds_angstrom": {"O53": 2.052, "O84": 2.095, "O68": 2.123, "O82": 2.125, "O62": 2.128, "O79": 2.26, "O77": 2.26}, "iao_charge": 1.53, "iao_charge_in_the_clean_stack": 1.55}, {"atom": "Zr32", "bonds_angstrom": {"O99": 2.015, "O108": 2.071, "O79": 2.133, "O85": 2.159, "O69": 2.233, "O120": 2.235, "O84": 2.267}, "iao_charge": 1.61, "iao_charge_in_the_clean_stack": 1.6}, {"atom": "Zr3", "bonds_angstrom": {"O240": 2.032, "O144": 2.057, "O111": 2.062, "O246": 2.064, "O134": 2.143, "O103": 2.36}, "iao_charge": 1.68, "iao_charge_in_the_clean_stack": 1.69}, {"atom": "O127", "bonds_angstrom": {"Zr12": 2.013, "Hf18": 2.15, "Hf7": 2.31}, "bond_angles_degrees": [98.9, 100.3, 147.4], "iao_charge": -0.82, "iao_charge_in_the_clean_stack": -0.77}, {"atom": "Zr12", "bonds_angstrom": {"O127": 2.013, "O75": 2.029, "O113": 2.085, "O92": 2.109, "O106": 2.113, "O62": 2.23, "O56": 2.824}, "iao_charge": 1.56, "iao_charge_in_the_clean_stack": 1.6}, {"atom": "O84", "bonds_angstrom": {"Zr23": 2.008, "Hf27": 2.095, "Zr32": 2.267}, "bond_angles_degrees": [103.6, 118.7, 136.4], "iao_charge": -0.8, "iao_charge_in_the_clean_stack": -0.79}, {"atom": "Hf18", "bonds_angstrom": {"O91": 2.037, "O103": 2.115, "O117": 2.128, "O78": 2.142, "O127": 2.15, "O53": 2.167, "O67": 2.243}, "iao_charge": 1.53, "iao_charge_in_the_clean_stack": 1.54}], "distances_across_the_defect_angstrom": {"Hf27–Zr32": 3.43, "Zr23–Zr32": 3.68, "Zr23–Hf27": 3.81}, "new_bonds_angstrom": {"Hf18–O127": 2.15, "Hf27–O84": 2.09, "Zr32–O84": 2.27}, "broken_bonds_angstrom": {"Zr3–O127": 3.05, "Zr12–O84": 3.61, "Hf18–O84": 4.07, "Al203–O246": 2.73}, "largest_move_of_a_host_atom_angstrom": {"within 5 Å": 2.51, "beyond": 0.63}, "included_correction_for_periodic_images_eV": 0.09, "near_atoms_angstrom": {"O84": [-0.01, 0.06, -0.15], "Zr23": [-1.93, 0.06, -0.73], "Zr32": [0.56, -1.1, 1.72], "Hf27": [1.71, 1.18, -0.57], "O79": [2.36, -0.57, 0.7], "O99": [-0.68, 0.28, 2.52], "O85": [-1.21, -2.19, 1.13], "O82": [1.08, 2.29, 1.13], "O62": [1.98, -0.44, -1.92], "O56": [-1.5, -1.8, -1.62], "O80": [-2.21, 1.69, 0.76], "O53": [0.56, 2.55, -1.59], "O69": [1.16, -2.84, 0.46], "Hf38": [-0.68, 2.32, 2.14], "O67": [-2.25, 1.72, -1.93], "O63": [-3.38, -0.61, 0.45], "Hf28": [-0.58, -3.39, -0.54], "O75": [0.9, -2.8, -2.1], "Zr12": [0.6, -1.31, -3.44], "O120": [1.99, -0.37, 3.27], "O68": [3.46, 1.7, 0.5], "O127": [-0.09, 0.51, -3.98], "O108": [0.96, -2.65, 3.03], "Hf18": [-0.69, 2.48, -3.35], "O73": [-3.64, -0.42, -2.14], "O77": [3.17, 1.85, -2.16], "O78": [-1.39, 4.12, -2.18], "O92": [-1.19, -2.08, -4.24], "O106": [2.26, -0.58, -4.52], "O91": [1.11, 2.67, -4.28], "O103": [-2.28, 1.81, -4.57], "O113": [1.21, -2.82, -4.74], "O111": [-3.33, -0.56, -4.77], "Hf7": [1.49, 1.1, -5.56], "O117": [-1.01, 3.99, -4.82], "Zr3": [-2.09, 0.16, -6.26], "O246": [-0.17, 0.7, -6.78], "O134": [-1.35, -1.68, -7.07], "O144": [-2.6, 1.93, -7.18], "O240": [-3.7, -0.42, -7.34]}}, "change of HSE06's formation energy in a cell of twice the area, eV": 0.09}, {"charge": "+1", "formation_energy_eV": {"HSE06": 2.24, "HISS": 2.01, "r²SCAN": 3.25}, "in_HSE06": {"net_spin_moment_mu_B": 1, "atoms": [{"atom": "Zr23", "bonds_angstrom": {"O84": 2.078, "O63": 2.083, "O67": 2.11, "O56": 2.131, "O73": 2.161, "O80": 2.217}, "iao_charge": 1.46, "iao_charge_in_the_clean_stack": 1.61}, {"atom": "Hf27", "bonds_angstrom": {"O53": 2.041, "O68": 2.074, "O62": 2.085, "O82": 2.12, "O77": 2.179, "O79": 2.227}, "iao_charge": 1.43, "iao_charge_in_the_clean_stack": 1.55}, {"atom": "Zr32", "bonds_angstrom": {"O99": 2.0, "O108": 2.037, "O79": 2.115, "O85": 2.132, "O120": 2.206, "O69": 2.217}, "iao_charge": 1.47, "iao_charge_in_the_clean_stack": 1.6}], "distances_across_the_defect_angstrom": {"Hf27–Zr32": 3.62, "Zr23–Hf27": 3.9, "Zr23–Zr32": 3.92}, "largest_move_of_a_host_atom_angstrom": {"within 5 Å": 0.2, "beyond": 0.05}, "hirshfeld_spins": {"Zr23": 0.26, "Zr32": 0.2, "Hf27": 0.2}, "hyperfine_couplings_MHz": [{"atom": "Zr23", "isotope": "Zr-91", "isotropic": -113.3, "principal_values": [-139.8, -101.2, -99.0]}, {"atom": "Hf27", "isotope": "Hf-177", "isotropic": 77.9, "principal_values": [70.6, 72.1, 91.0]}, {"atom": "Zr32", "isotope": "Zr-91", "isotropic": -42.3, "principal_values": [-61.9, -33.6, -31.6]}, {"atom": "O84", "isotope": "O-17", "isotropic": -13.6, "principal_values": [-22.5, -9.3, -9.0]}], "localised_orbitals": [{"eV": 2.93, "spin": "up", "filling": 1.0, "share_on_the_near_atoms": 0.89, "largest_shares": {"Zr23": 0.22, "Zr32": 0.15, "Hf27": 0.15, "O84": 0.07}}, {"eV": 4.86, "spin": "down", "filling": 0.0, "share_on_the_near_atoms": 0.83, "largest_shares": {"Zr23": 0.19, "Zr32": 0.16, "Hf27": 0.14, "O79": 0.05}}, {"eV": 5.48, "spin": "up", "filling": 0.0, "share_on_the_near_atoms": 0.59, "largest_shares": {"Zr23": 0.18, "Zr32": 0.1, "Hf27": 0.08, "Zr22": 0.04}}], "included_correction_for_periodic_images_eV": 0.04, "near_atoms_angstrom": {"Zr23": [-1.96, 0.13, -0.88], "Zr32": [0.55, -1.16, 1.83], "Hf27": [1.77, 1.24, -0.59], "O79": [2.23, -0.5, 0.73], "O84": [-0.54, 0.39, -2.37], "O99": [-0.68, 0.28, 2.49], "O82": [1.09, 2.24, 1.15], "O62": [2.01, -0.41, -1.85], "O85": [-1.19, -2.23, 1.22], "O80": [-2.15, 1.67, 0.7], "O56": [-1.73, -1.92, -1.41], "O53": [0.57, 2.65, -1.45], "O69": [1.18, -2.83, 0.53], "Hf38": [-0.68, 2.33, 2.13], "Hf28": [-0.6, -3.36, -0.5], "O63": [-3.38, -0.59, 0.46], "O75": [0.85, -2.7, -2.06], "O67": [-2.54, 1.89, -1.9], "O120": [1.99, -0.39, 3.32], "O68": [3.47, 1.71, 0.5], "O108": [0.94, -2.68, 3.12], "O73": [-3.65, -0.4, -2.12], "O77": [3.14, 1.87, -2.16]}}, "change of HSE06's formation energy in a cell of twice the area, eV": 0.01}, {"charge": "0", "formation_energy_eV": {"HSE06": 6.37, "HISS": 6.81, "r²SCAN": 6.62}, "in_HSE06": {"net_spin_moment_mu_B": 0, "atoms": [{"atom": "Zr23", "bonds_angstrom": {"O84": 2.09, "O63": 2.105, "O56": 2.13, "O67": 2.146, "O80": 2.239, "O73": 2.33}, "iao_charge": 1.36, "iao_charge_in_the_clean_stack": 1.61}, {"atom": "Hf27", "bonds_angstrom": {"O53": 2.044, "O62": 2.102, "O82": 2.122, "O68": 2.13, "O79": 2.23, "O77": 2.308}, "iao_charge": 1.31, "iao_charge_in_the_clean_stack": 1.55}, {"atom": "Zr32", "bonds_angstrom": {"O99": 2.003, "O108": 2.106, "O79": 2.126, "O85": 2.133, "O120": 2.24, "O69": 2.25}, "iao_charge": 1.38, "iao_charge_in_the_clean_stack": 1.6}], "distances_across_the_defect_angstrom": {"Hf27–Zr32": 3.43, "Zr23–Hf27": 3.66, "Zr23–Zr32": 3.7}, "largest_move_of_a_host_atom_angstrom": {"within 5 Å": 0.13, "beyond": 0.03}, "localised_orbitals": [{"eV": 3.41, "spin": "both", "filling": 1.0, "share_on_the_near_atoms": 0.89, "largest_shares": {"Zr23": 0.23, "Hf27": 0.19, "Zr32": 0.17, "O79": 0.04}}, {"eV": 5.6, "spin": "both", "filling": 0.0, "share_on_the_near_atoms": 0.63, "largest_shares": {"Zr23": 0.17, "Zr32": 0.12, "Hf27": 0.05, "Zr22": 0.03}}], "included_correction_for_periodic_images_eV": 0.0, "near_atoms_angstrom": {"Zr23": [-1.83, 0.12, -0.81], "Hf27": [1.67, 1.18, -0.54], "Zr32": [0.53, -1.1, 1.76], "O79": [2.3, -0.54, 0.74], "O84": [-0.55, 0.39, -2.44], "O99": [-0.7, 0.28, 2.54], "O62": [2.03, -0.42, -1.86], "O82": [1.11, 2.27, 1.19], "O85": [-1.18, -2.25, 1.24], "O80": [-2.18, 1.7, 0.74], "O56": [-1.72, -1.92, -1.41], "O53": [0.55, 2.64, -1.44], "O69": [1.19, -2.85, 0.52], "Hf38": [-0.68, 2.31, 2.12], "O63": [-3.35, -0.58, 0.46], "Hf28": [-0.58, -3.35, -0.5], "O75": [0.86, -2.71, -2.06], "O67": [-2.51, 1.87, -1.86], "O120": [1.99, -0.37, 3.3], "O68": [3.45, 1.7, 0.5], "O108": [0.95, -2.67, 3.1], "O77": [3.15, 1.86, -2.18], "O73": [-3.67, -0.42, -2.13]}}, "change of HSE06's formation energy in a cell of twice the area, eV": 0.0}, {"charge": "−1", "formation_energy_eV": {"HSE06": 11.46, "HISS": 12.65, "r²SCAN": 10.86}, "in_HSE06": {"net_spin_moment_mu_B": 1, "atoms": [{"atom": "Zr23", "bonds_angstrom": {"O84": 2.102, "O63": 2.144, "O56": 2.165, "O67": 2.256, "O80": 2.294, "O73": 2.497}, "iao_charge": 1.2, "iao_charge_in_the_clean_stack": 1.61}, {"atom": "Hf27", "bonds_angstrom": {"O53": 2.039, "O62": 2.119, "O82": 2.122, "O68": 2.175, "O79": 2.244, "O77": 2.423}, "iao_charge": 1.28, "iao_charge_in_the_clean_stack": 1.55}, {"atom": "Zr32", "bonds_angstrom": {"O99": 2.02, "O79": 2.123, "O85": 2.13, "O108": 2.132, "O69": 2.249, "O120": 2.27}, "iao_charge": 1.33, "iao_charge_in_the_clean_stack": 1.6}], "distances_across_the_defect_angstrom": {"Hf27–Zr32": 3.39, "Zr23–Hf27": 3.46, "Zr23–Zr32": 3.51}, "largest_move_of_a_host_atom_angstrom": {"within 5 Å": 0.22, "beyond": 0.05}, "hirshfeld_spins": {"Zr23": 0.36, "Zr32": 0.12, "Hf28": 0.08, "Hf27": 0.07}, "hyperfine_couplings_MHz": [{"atom": "Zr23", "isotope": "Zr-91", "isotropic": 36.2, "principal_values": [18.8, 31.9, 58.0]}, {"atom": "Zr32", "isotope": "Zr-91", "isotropic": 9.6, "principal_values": [2.1, 10.8, 15.9]}, {"atom": "Hf27", "isotope": "Hf-177", "isotropic": 9.7, "principal_values": [7.0, 9.3, 12.7]}, {"atom": "Hf28", "isotope": "Hf-177", "isotropic": -9.7, "principal_values": [-12.2, -11.4, -5.4]}], "localised_orbitals": [{"eV": 3.11, "spin": "up", "filling": 1.0, "share_on_the_near_atoms": 0.9, "largest_shares": {"Zr23": 0.24, "Hf27": 0.19, "Zr32": 0.17, "O79": 0.04}}, {"eV": 3.42, "spin": "down", "filling": 1.0, "share_on_the_near_atoms": 0.9, "largest_shares": {"Zr23": 0.24, "Hf27": 0.22, "Zr32": 0.17, "O79": 0.04}}, {"eV": 4.46, "spin": "up", "filling": 1.0, "share_on_the_near_atoms": 0.86, "largest_shares": {"Zr23": 0.32, "Zr32": 0.1, "Hf27": 0.07, "O56": 0.05}}, {"eV": 5.62, "spin": "down", "filling": 0.0, "share_on_the_near_atoms": 0.7, "largest_shares": {"Zr23": 0.14, "Zr32": 0.14, "Hf27": 0.06, "Hf28": 0.06}}], "included_correction_for_periodic_images_eV": 0.04, "near_atoms_angstrom": {"Zr23": [-1.71, 0.08, -0.71], "Hf27": [1.57, 1.17, -0.53], "Zr32": [0.51, -1.12, 1.74], "O79": [2.29, -0.54, 0.73], "O84": [-0.48, 0.4, -2.39], "O99": [-0.75, 0.25, 2.53], "O62": [2.05, -0.4, -1.87], "O82": [1.12, 2.31, 1.2], "O85": [-1.2, -2.31, 1.27], "O80": [-2.26, 1.72, 0.79], "O56": [-1.78, -1.97, -1.4], "O53": [0.62, 2.7, -1.49], "Hf38": [-0.69, 2.27, 2.07], "O69": [1.23, -2.89, 0.56], "Hf28": [-0.57, -3.32, -0.49], "O63": [-3.34, -0.6, 0.5], "O75": [0.87, -2.7, -2.06], "O67": [-2.47, 1.86, -1.86], "O68": [3.42, 1.69, 0.49], "O120": [1.98, -0.37, 3.29], "O108": [0.92, -2.68, 3.13], "O73": [-3.7, -0.42, -2.13], "O77": [3.18, 1.86, -2.21]}}, "change of HSE06's formation energy in a cell of twice the area, eV": 0.0}, {"charge": "−2", "formation_energy_eV": {"HSE06": 16.44, "HISS": 18.43, "r²SCAN": 15.07}, "in_HSE06": {"net_spin_moment_mu_B": 0, "atoms": [{"atom": "Zr23", "bonds_angstrom": {"O63": 2.132, "O84": 2.162, "O56": 2.187, "O67": 2.262, "O80": 2.271, "O73": 2.555}, "iao_charge": 1.15, "iao_charge_in_the_clean_stack": 1.61}, {"atom": "Hf27", "bonds_angstrom": {"O53": 2.069, "O82": 2.129, "O62": 2.147, "O79": 2.245, "O84": 2.343, "O68": 2.586}, "iao_charge": 1.09, "iao_charge_in_the_clean_stack": 1.55}, {"atom": "Zr32", "bonds_angstrom": {"O99": 2.032, "O85": 2.118, "O79": 2.124, "O108": 2.137, "O69": 2.251, "O120": 2.278}, "iao_charge": 1.3, "iao_charge_in_the_clean_stack": 1.6}, {"atom": "O77", "bonds_angstrom": {"Hf16": 2.035, "Zr11": 2.036, "Zr25": 2.179}, "bond_angles_degrees": [106.7, 116.0, 118.8], "iao_charge": -0.77, "iao_charge_in_the_clean_stack": -0.8}], "distances_across_the_defect_angstrom": {"Zr23–Hf27": 3.08, "Hf27–Zr32": 3.24, "Zr23–Zr32": 3.45}, "new_bonds_angstrom": {"Hf27–O84": 2.34}, "broken_bonds_angstrom": {"Hf27–O77": 2.86}, "largest_move_of_a_host_atom_angstrom": {"within 5 Å": 0.48, "beyond": 0.1}, "localised_orbitals": [{"eV": 3.02, "spin": "both", "filling": 1.0, "share_on_the_near_atoms": 0.9, "largest_shares": {"Hf27": 0.27, "Zr23": 0.24, "Zr32": 0.14, "O99": 0.04}}, {"eV": 4.4, "spin": "both", "filling": 1.0, "share_on_the_near_atoms": 0.86, "largest_shares": {"Zr23": 0.22, "Hf27": 0.15, "Zr32": 0.1, "Hf38": 0.06}}, {"eV": 5.86, "spin": "both", "filling": 0.0, "share_on_the_near_atoms": 0.47, "largest_shares": {"Zr32": 0.09, "Hf27": 0.09, "Zr23": 0.07, "Zr31": 0.06}}], "included_correction_for_periodic_images_eV": 0.16, "near_atoms_angstrom": {"Hf27": [1.23, 1.02, -0.54], "Zr23": [-1.7, 0.08, -0.62], "Zr32": [0.49, -1.16, 1.74], "O84": [-0.31, 0.48, -2.23], "O79": [2.24, -0.52, 0.73], "O99": [-0.8, 0.2, 2.54], "O82": [1.15, 2.3, 1.17], "O62": [2.1, -0.39, -1.9], "O85": [-1.21, -2.34, 1.29], "O56": [-1.79, -1.96, -1.4], "O80": [-2.35, 1.71, 0.82], "Hf38": [-0.68, 2.19, 1.98], "O53": [0.71, 2.76, -1.54], "O69": [1.25, -2.93, 0.59], "Hf28": [-0.57, -3.29, -0.48], "O63": [-3.35, -0.62, 0.53], "O75": [0.87, -2.69, -2.05], "O67": [-2.43, 1.84, -1.85], "O120": [1.96, -0.38, 3.29], "O68": [3.48, 1.69, 0.54], "O108": [0.89, -2.71, 3.15], "O73": [-3.71, -0.42, -2.12], "O77": [3.31, 1.88, -2.31], "Hf16": [3.84, 0.12, -3.17], "Zr25": [4.85, 2.35, -0.85], "Zr11": [2.72, 3.42, -3.51]}}, "change of HSE06's formation energy in a cell of twice the area, eV": 0.0, "higher_forms_without_the_electronic_search": {"HSE06": [{"eV_higher": 0.1, "net_spin_moment_mu_B": 0, "new_bonds_angstrom": {"Zr22–O82": 2.53}}], "r²SCAN": [{"eV_higher": 0.12, "net_spin_moment_mu_B": 0, "new_bonds_angstrom": {"Zr22–O82": 2.58}}, {"eV_higher": 0.57, "net_spin_moment_mu_B": 0, "new_bonds_angstrom": {"Hf27–O84": 2.22}}]}}], "agreement_of_the_functionals": {"formation_energies_of_one_sign": "5 of 5"}, "run_times": ["r²SCAN relaxation in our DFT code, 5 runs (284 to 285 atoms): 115 to 370 s each on 16 vCPUs (AMD EPYC, Intel Xeon).", "search of the defect's forms with the learned potential PET-MAD, 2 runs (284 atoms): 159 to 231 s each on 16 vCPUs (Intel Xeon).", "r²SCAN single point with a search for lower states in our DFT code (285 atoms): 318 s on 16 vCPUs (AMD EPYC).", "r²SCAN rough single points on the proposed forms in our DFT code, 2 runs (284 atoms): 64 to 152 s each on 16 vCPUs (Intel Xeon 6975P-C).", "r²SCAN relaxation in our DFT code, 8 runs (284 to 285 atoms): 13 to 27 s each on one H100.", "relaxations with a learned potential, and not DFT, 10 runs (284 atoms): 7 to 19 s each on one shared H100.", "r²SCAN single point with a search for lower states in our DFT code, 5 runs (284 atoms): 17 to 27 s each on one H100.", "HSE06 relaxation in our DFT code (285 atoms): 685 s on 16 vCPUs (AMD EPYC).", "HSE06 single point with a search for lower states in our DFT code (285 atoms): 51 s on one H200.", "HSE06 relaxation in our DFT code, 12 runs (284 to 570 atoms): 19 to 105 s each on one H100.", "HSE06 single point with a search for lower states in our DFT code, 12 runs (284 atoms): 48 to 181 s each on one H100.", "HISS single point with a search for lower states in our DFT code, 5 runs (284 atoms): 65 to 89 s each on one H100.", "HISS single point with a search for lower states in our DFT code (285 atoms): 72 s on one H200.", "TASK single point with a search for lower states in our DFT code, 5 runs (284 atoms): 18 to 29 s each on one H100.", "TASK single point with a search for lower states in our DFT code (285 atoms): 287 s on 16 vCPUs (AMD EPYC)."]}